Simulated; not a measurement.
{"formula": "TlBr", "space_group": "Pm-3m", "property": "the elastic constants, and the bulk, shear and Young's moduli", "method": {"name": "small strains, starting from the crystal as relaxed in rev-vdW-DF2", "program": "VASP 6.6.1", "run_in": "rev-vdW-DF2", "as_run": ["VASP strained the relaxed crystal, in rev-vdW-DF2."], "in_general": "The cell is strained slightly along each independent direction, its atoms are relaxed, and the elastic constants are read from the stresses, in the ground state's own method and magnetic order. The moduli are Hill's means for a dense polycrystal at 0 K. They say how a perfect crystal gives at first, and nothing of when it yields or breaks. Our DFT code, VASP or ABINIT gives the forces and stresses, and our own scripts fit the constants to them. Outside our DFT code they also relax the atoms, and they correct VASP's stress for its cutoff."}, "notes": ["VASP strained the relaxed crystal, in rev-vdW-DF2."], "values": {"bulk_modulus_in_GPa": 24, "shear_modulus_in_GPa": 11, "Young's_modulus_in_GPa": 28}, "structure": {"cell": {"a": 3.974}, "sites": [["Tl", "1a", 0, 0, 0], ["Br", "1b", 0.5, 0.5, 0.5]], "relaxed_in": "rev-vdW-DF2", "starting_structure": "a measured one from the Crystallography Open Database"}, "notes_on_the_results": {"notes": ["Elastic constants in GPa (atoms relaxed under strains of about 1%): C₁₁ = 41.3, C₁₂ = 16.1, C₄₄ = 9.7.", "A polycrystal, by Hill's mean: bulk modulus 24.5 GPa, shear modulus 10.8 GPa, Young's modulus 28.2 GPa, Poisson's ratio 0.31."]}, "run_times": {"this_calculation": ["The learned potential PET-OMat, finite-difference Hessian to precondition DFT's relaxation, 2 runs (2 atoms): 1 s each on 4 vCPUs (AMD EPYC).", "VASP, rev-vdW-DF2 relaxation in a fixed cell for the elastic constants, 2 runs (2 atoms, 250 k-points, 1 step): 16 to 17 s each on 16 vCPUs (AMD EPYC).", "Together these used 8.9 vCPU-minutes."]}}